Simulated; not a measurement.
{"fragment": "Si", "formula": "Si", "covered_by": "F*, 22 in the cell, or 13.9 a nm²", "face": "MnP-type RhSi(011)", "about": "Part of a network of reactions for the thermal atomic layer deposition of RhSi on itself. The slab was cut from the crystal at rev-vdW-DF2's lattice (a = 5.570, b = 3.107, c = 6.393 Å), and is 7.0 Å thick, with its lowest 50% of atoms held and Si outermost. In rev-vdW-DF2 it had the lowest surface energy of 38 endings of 9 low-index faces that aren't polar, each in its smallest cell, at chemical potentials midway between those of the film's equilibria with its two neighbouring solids. In rev-vdW-DF2's tests of this slab with Cl, CO and an adatom, a finer k-mesh than the energies' moved an energy of adsorption by up to 0.02 eV (1.2%), and more held layers by 0.05 eV (3.8%), where the percentages are of those energies' mean size. The film is taken to be this form of the crystal, though it may grow in another, or be amorphous.", "method": "Plane-wave PAW DFT in our DFT code. rev-vdW-DF2 made the structures and vibrations, from starts that learned potentials proposed, and r²SCAN+rVV10, optB88-vdW and RPBE are single points on those structures. optB88-vdW is close kin to rev-vdW-DF2, so their agreement shows little. RPBE has no dispersion, so it binds large fragments too weakly, to the slab and to each other. A star marks what is adsorbed. Energies are electronic, with no zero-point energy unless they say so. PET-MAD ran with D3 dispersion. The slab is Rh48Si48, with its lowest 48 atoms held, in a cell of 1.58 nm² by 22.5 Å, with a dipole correction. Its k-mesh is 2×2 shifted for structures and 2×2 shifted for energies, which are extrapolated from a Gaussian smearing of 0.2 eV. Each energy had a search for lower electronic states. rev-vdW-DF2's also tested for a magnet, and the other methods have spin only where it found one. In a bond or a structure the slab's atoms are marked (s) and the layer's (l), and z is from the slab's highest atom under the layer alone. Atoms count as bonded within 1.22 times the sum of their covalent radii plus 0.1 Å, and hollows of different stacking aren't told apart. Wavenumbers are with the slab held still, so by the reduced mass the stretch of a bond to one of its atoms is too low, by up to about half where that atom is much the lighter. The layer is held still too, so the stretch of a heavy atom's bond to one of its light atoms can be several times too low. The layer's copies are spectators, and whatever the equation names is added to them. Every structure has that same count, which stay whole on the slab but are arranged anew, and its energy is taken against the layer alone, as its own search arranged it, which needn't be the lowest way. What is added can squeeze the spectators into the rest of a small cell, which can cost more than on a wide face at this coverage. Only a metal atom that is added, bare or in a complex, may bond to spectators, and not if one of its ligands is their like. Any other bond to one counts as another species, and so as another step. Whether such a layer would form, or last at a process's temperature, isn't tested here.", "the_layer_alone_in_rev-vdW-DF2": {"copies_by_their_bonds": {"F to 1 Si": 18, "F to 1 Rh and 1 Si": 3, "F to 2 Rh and 1 Si": 1}, "copies_under_a_slab_atom": 2, "it_rebuilds_the_face": "It moves atoms of the slab by up to about 1.7 Å."}, "known_errors": ["Against 9 binding energies of H, O and small molecules on Ru, Rh and Ir, derived from measurements, the mean absolute error was 0.33 eV (29% of the mean size) in rev-vdW-DF2, 0.49 (43%) in r²SCAN+rVV10, 0.33 (29%) in optB88-vdW and 0.29 (25%) in RPBE. In rev-vdW-DF2, all of them were too strong. RPBE's error is mostly that of NH₃ and two alkanes, which it binds too weakly or not at all. In rev-vdW-DF2, 7 differences between them of over 0.2 eV (0.61 on average) were 25% off, and 100% had the right sign. So rev-vdW-DF2 missed our pass mark (0.2 eV and 25%, with differences under 50% off and 85% right in sign). Trends between faces are barely tested. No measured case had a halogen, a precursor or a large ligand, or was on Mo or a compound.", "No measured case had B, Si, P, a bare cluster or a C–C scission, and the error in an energy of formation grows with each atom.", "That check is of clean faces. Among spectators only two values were checked, water's binding among O on Ru and CO's barrier to burning among O on Rh (with 0.44 of a layer, against the measured 0.5), and the mean absolute error was 0.18 eV (20% of the mean size) in rev-vdW-DF2, 0.33 (37%) in r²SCAN+rVV10, 0.18 (21%) in optB88-vdW and 0.27 (30%) in RPBE. These are too few for a pass.", "A lower arrangement may exist. A fragment that is no step's reactant has seldom had such a start.", "Of 161 random states and tops on covered faces, a search twice as long from another seed found one lower by over 0.1 eV for 29 (18%), by 1.12 eV at most, and only a higher one for 25. It found one for 1 of the 2 that had none.", "In 14 random cases with no spin in the narrower cells, VASP's r²SCAN+rVV10 gave the saddles' heights over their two ends within 0.008 eV of this program's on average (1.0% of their mean size), and 0.04 eV at worst."], "search": "The learned potential PET-MAD relaxed 120 starts, and then 96 changes to the lowest. Some were set aside, as a spectator rose out of contact with the slab (50 starts); one of the slab's atoms left its site (50 starts); it bonded to a spectator (3 starts). Another learned potential relaxed the lowest again. DFT relaxed 4 of the proposed structures.", "reaction": "SiH4(g) → Si* + 2 H2(g)", "its_energy_eV": {"covered": {"rev-vdW-DF2": -0.41, "r²SCAN+rVV10": -0.22, "optB88-vdW": -0.31, "RPBE": 0.01, "range": "0.42 eV, 177% of their mean size (0.19 eV without RPBE)", "signs": "too near zero to tell"}, "clean": {"rev-vdW-DF2": -0.57, "r²SCAN+rVV10": -0.46, "optB88-vdW": -0.47, "RPBE": -0.36}}, "rise_from_the_clean_face_eV": {"rev-vdW-DF2": 0.16, "r²SCAN+rVV10": 0.24, "optB88-vdW": 0.16, "RPBE": 0.37, "range": "0.21 eV, 90% of their mean size (0.08 eV without RPBE)", "signs": "agree"}, "in_rev-vdW-DF2": {"bonded": "Si to 3 Rh and 1 Si", "bonded_on_the_clean_face": "Si to 4 Rh and 2 Si", "bonds_to_the_slab_Å": {"Si1–Rh(s)": [2.33, 2.47, 2.58], "Si1–Si(s)": [2.45]}, "bader_charge_e": 0.68, "work_function_eV": {"the_layer_alone": 6.99, "with_it": 6.94}, "wavenumbers_cm-1": "170 213 311", "to_the_nearest_spectators_Å": ["Si1–F(l) 2.83", "Si1–F(l) 3.19", "Si1–F(l) 3.25"], "structure_Å": "Si1 0.00 0.00 -0.62; Si(s) 0.76 -0.11 -2.94; Rh(s) -1.59 -0.46 -2.26; Rh(s) 0.15 2.10 -1.92; Rh(s) 0.55 -2.19 -1.88; F(l) -2.26 0.81 0.88; F(l) 2.62 -1.34 0.63; F(l) 0.15 2.57 1.37"}, "doubts": ["Some of these results are doubtful; see the notes after them."], "notes_on_the_results": {"doubts": ["Si*, with the layer, moves an atom of the slab by about 2.23 Å, so it doesn't simply lie on the face as that was cut.", "The layer itself may not last. In rev-vdW-DF2 a structure of it in which one of the slab's atoms left its site lay 2.76 eV lower, and was set aside."]}, "run_times": ["a search for a fragment's layers with the learned potential PET-MAD (128 atoms): 7,575 s on 16 vCPUs (AMD EPYC).", "anneals by molecular dynamics, and relaxations with a learned potential, and not DFT (118 atoms): 112 s on one shared H100.", "relaxations with a learned potential, and not DFT, 2 runs (118 to 119 atoms): 1 to 2 s each on one shared H100.", "rev-vdW-DF2 relaxation of a slab in our DFT code, 8 runs (118 to 119 atoms): 134 to 236 s each on 16 vCPUs (AMD EPYC).", "rev-vdW-DF2 single point on a slab in our DFT code, with a search for lower electronic states, 5 runs (118 to 119 atoms): 32 to 904 s each on 16 vCPUs (AMD EPYC, Intel Xeon).", "a search for a fragment's poses with the learned potential PET-MAD (97 atoms): 90 s on 16 vCPUs (Intel Xeon).", "a search for a fragment's poses among spectators with the learned potential PET-MAD (119 atoms): 2,219 s on 16 vCPUs (Intel Xeon).", "r²SCAN+rVV10 single point on a slab in our DFT code, with a search for lower electronic states, 3 runs (118 to 119 atoms): 201 to 641 s each on 16 vCPUs (AMD EPYC, Intel Xeon).", "optB88-vdW single point on a slab in our DFT code, with a search for lower electronic states, 3 runs (118 to 119 atoms): 53 to 82 s each on 16 vCPUs (AMD EPYC, Intel Xeon).", "RPBE single point on a slab in our DFT code, with a search for lower electronic states, 3 runs (118 to 119 atoms): 25 to 47 s each on 16 vCPUs (AMD EPYC, Intel Xeon).", "rev-vdW-DF2 force constants of an adsorbate by finite differences in our DFT code (119 atoms): 179 s on 16 vCPUs (Intel Xeon)."]}